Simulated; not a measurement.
{"formula": "ZnCrF5", "space_group": "C2/c", "property": "band gap and magnetic moments under pressure", "method": {"name": "r²SCAN+U (U = 1 eV on Cr), from cells of slightly less and more volume with the shape and atoms relaxed, at 0 K", "program": "dft", "known_error": "In our tests of r²SCAN on nine mostly stiff crystals without moments, the gap's dE/d ln V was on average 1.0 eV from the measured one and its dE/dP 7 meV per GPa, though a soft crystal's error per GPa can be many times that, and those tests say nothing of a magnet's slopes."}, "notes": ["The remaining notes are on the crystal's structure and ground state.", "In our tests on five chlorides and bromides, the gap in r²SCAN with a U was up to 1.5 eV too narrow. We have tested no fluoride, whose gap may be several eV too narrow.", "r²SCAN+U can choose the wrong magnetic order, or give one to a crystal that really has none."], "caution": "Some of these results are doubtful; see the notes after them.", "values": {"gap_slope_with_pressure_meV_per_GPa": 15.9, "gap_slope_with_log_volume_eV": -1.22, "least_direct_gap_slope_with_log_volume_eV": -1.22, "log_moment_slope_with_log_volume": 0.03, "hydrostatic_bulk_modulus_GPa": 76.8}, "structure": {"cell": {"a": 8.346, "b": 6.166, "c": 7.328, "beta": 115.73}, "sites": [["Zn", "4e", 0, 0.4771, 0.25], ["Cr", "4a", 0, 0, 0], ["F", "4e", 0, 0.0996, 0.25], ["F", "8f", 0.0303, 0.3, 0.9646], ["F", "8f", 0.2477, 0.052, 0.6367]], "relaxed_in": "r²SCAN+U (U = 1 eV on Cr)", "starting_structure": "a calculated one from the Materials Project"}, "ground_state": {"method": "r²SCAN+U", "program": "dft", "energy_above_hull_meV_per_atom": 48, "band_gap_eV": 3.02, "magnetic_order": "ferromagnetic", "kind_of_order_is_decided_in_this_method": false}, "notes_on_the_results": {"notes": ["With 2% less and more volume (steps of 0.02 in ln V), and the shape and atoms relaxed, in the same magnetic order, the pressure changes by +1.61 and −1.46 GPa, which is a bulk modulus of 76.8 GPa. Each 1% of volume changes a by 0.33%, b by 0.47% and c by 0.28%, and the angles too.", "The r²SCAN+U gap changes by +27 meV when squeezed and by −22 meV when stretched, so dE/d ln V is −1.22 eV and dE/dP is 15.9 meV per GPa.", "The gap stays direct, so the least direct gap has nearly the same slope.", "The integral of the spin density's size, which is 0.44 μB per atom, changes by −0.06% when squeezed and by +0.05% when stretched, so d ln m/d ln V is 0.03. The net moment doesn't change.", "In this method a strain lowers the structure's energy, so it is mechanically unstable, and these results are for it with its symmetry kept.", "The remaining notes are on the crystal's structure and ground state.", "The magnetic order is undecided, since the lowest states are too close to rank with confidence.", "The gap depends on the order: in r²SCAN+U and on the same k-points, another state, with opposed spins and no net moment, has a gap that is 0.50 eV wider."]}, "run_times": {"this_property": ["r²SCAN+U relaxation in a fixed cell, 9 runs (14 atoms, 245 k-points, spin-polarised): from 18 s (2 steps) to 30 s (4 steps) on 16 vCPUs (AMD EPYC), summing to 3.6 min.", "r²SCAN+U single point with band energies, 3 runs (14 atoms, 245 k-points, bands at 44 k-points, spin-polarised): 9 to 14 s each on 16 vCPUs (AMD EPYC), summing to 35 s.", "Together these used 67 vCPU-minutes."]}}